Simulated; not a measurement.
{"material": "amorphous SiO₂/largely crystalline HfO₂ with an oxide layer of 75% Be and 25% Ce", "family": "dipole layers between amorphous silica and largely crystalline hafnia", "design": {"dopant": "Be", "codopant": "Ce", "share": 25}, "added_cations_1e14_per_cm2": {"Be": 5.44, "Ce": 1.81}, "method": "Learned potentials made this structure. NEP89 quenched the two films, and PET-MAD relaxed them, and then, with every mass set to 25 u, melted the middle of the stack at 5000 K, held it at 3200 K for 4.5 ps, cooled it to 1400 K in 9 ps and then to 100 K, and relaxed it. r²SCAN at 500 eV (PAW, Γ point, dipole correction) then relaxed it for up to 12 steps, towards 0.12 eV/Å. Atoms tagged 0 stayed where the potentials put them, and those tagged 2 moved as one body. The undoped stacks' and crystalline oxides' values were calculated beforehand in the DFT code, with the same PAW files. A threshold shift is the vacuum step of a blank, which is the same stack with a layer of HfO₂, less this stack's.", "check_against_measurements": "This method missed its check: for six elements, differences between mean shifts were 0.32 V off, where 0.25 was allowed and predicting no change gives 0.44. That supports a large change's direction, and not its size. The other quantities are unchecked. No measured shift was compared for Be. No measured shift was compared for Ce.", "limits": "There is no silicon channel, gate metal or fixed charge, and the layer was put at the interface by hand. The potentials have no explicit long-range electrostatics. PET-MAD's energies favour large dipoles more than r²SCAN's do, so it probably exaggerates differences between layers. The slab's free faces can set its gap. The melt's height is fixed by an assumed volume for each oxide, which the added thickness mostly repeats.", "note": "This is one small glass. Its step scatters from glass to glass by 0.6 to 1.2 V, depending on the layer, so only the mean of many is a prediction. A state's shares are as the DFT code divides it among the atoms, and another division would give other shares.", "zero_of_the_shifts": "The blank only adds HfO₂ to HfO₂, which should shift nothing, yet its vacuum step lies 0.26 ± 0.05 V from that of the stack with no layer, for an unknown cause. So the zero of these shifts is unsure by about that much, and those from the blank were mostly more negative than the measured ones. This layer's mean shift is negative from the blank and positive from the stack with no layer, so the calculation doesn't show which way it moves a threshold.", "threshold_shift_of_all_cells_V": {"mean": -0.1, "standard_error": 0.067, "cells": 124, "mean_from_the_stack_with_no_layer": 0.153}, "r2SCAN": {"vacuum_step_hafnia_less_silica_eV": 0.291, "slab_gap_eV": 1.763, "highest_filled_state_shares": {"O": 0.93, "Si": 0.0, "Hf": 0.04, "Ce": 0.03, "Be": 0.0}, "lowest_empty_state_shares": {"O": 0.04, "Si": 0.0, "Hf": 0.0, "Ce": 0.95, "Be": 0.0}, "threshold_shift_V": -1.931, "largest_force_left_eV_per_angstrom": 0.869, "dopants": {"Be": {"effective_coordination_number": 3.19, "oxygen_bond_angstrom": 1.579, "share_of_its_oxygens_on_Si": 0.65, "share_of_its_oxygens_on_Hf": 0.53}, "Ce": {"effective_coordination_number": 6.33, "oxygen_bond_angstrom": 2.301, "share_of_its_oxygens_on_Si": 0.08, "share_of_its_oxygens_on_Hf": 1.0}}, "Si_O_Si_bridges": 39, "oxygens_on_one_Si": 17, "O_O_bonds": 0}, "HSE06_on_that_structure": {"vacuum_step_hafnia_less_silica_eV": 0.22, "slab_gap_eV": 3.237}, "structure_from_the_learned_potentials": {"cell_angstrom": [10.5, 10.5, 28.0], "elements": "O O Si O Si O Si O O O O Si O Si O O Si O O O O O O Si O O O O Si O O O Si Si Si O O Si O O Si O Si O O Si Si O O Si O Si Si O Si Si O O O O O O O O O O O Si O O Si Si O O Hf Hf O O O Hf Hf O O O O Hf Hf O Hf O Hf Hf O O O O O O O Hf Hf O O O O O O O O O Hf Hf O O O Hf Hf O O Hf O Hf O O O O Hf O Hf Hf O Hf Hf O O O O O Hf O Hf O O O O O O Ce Be O O Be O O O Be Be Ce O Be Be O", "tags": "000011001110110101010000001100001000010110110011101011110100011001001010111221221112122122212111212211112111122112121222212221112221122212121221111111111111111111", "positions_angstrom": [[2.664, 7.051, 7.496], [5.564, 3.476, 7.968], [6.219, 0.589, 6.998], [2.446, 10.055, 8.908], [2.173, 1.164, 15.508], [7.624, 10.104, 10.792], [6.163, 3.412, 6.467], [1.375, 8.033, 5.464], [9.031, 10.34, 13.272], [6.609, 6.838, 10.02], [2.399, 6.206, 14.002], [8.824, 4.387, 7.285], [9.201, 8.224, 11.938], [4.539, 0.619, 13.813], [7.292, 1.156, 8.11], [2.273, 4.772, 11.775], [5.41, 6.345, 5.974], [3.964, 7.274, 9.733], [6.736, 7.254, 5.664], [0.882, 8.32, 10.272], [0.376, 8.959, 7.715], [8.032, 5.595, 7.965], [9.531, 3.603, 8.526], [0.558, 3.048, 8.548], [3.46, 4.846, 8.546], [6.916, 9.828, 6.263], [4.865, 0.25, 18.847], [4.236, 3.268, 10.584], [0.179, 8.973, 6.117], [4.008, 6.889, 5.28], [3.392, 2.081, 8.568], [5.607, 4.732, 5.65], [3.839, 4.384, 11.84], [7.649, 8.38, 6.455], [3.836, 6.4, 8.423], [9.908, 4.815, 6.145], [5.872, 1.86, 6.001], [8.195, 9.46, 12.23], [5.21, 6.528, 7.572], [0.4, 6.524, 12.11], [9.854, 2.651, 10.962], [7.77, 8.082, 8.066], [5.189, 6.947, 10.77], [9.169, 6.575, 10.063], [9.162, 8.438, 5.818], [3.307, 0.58, 7.946], [7.912, 6.796, 9.051], [10.028, 2.31, 12.501], [8.978, 4.04, 11.169], [0.934, 4.253, 6.039], [0.884, 0.198, 15.433], [4.21, 3.451, 8.832], [7.558, 0.997, 9.825], [6.385, 1.916, 10.348], [1.292, 8.998, 8.982], [5.499, 8.257, 13.384], [0.987, 2.714, 5.418], [4.565, 9.446, 14.055], [1.383, 4.032, 7.569], [1.86, 5.415, 5.406], [4.829, 0.07, 7.694], [0.789, 2.885, 10.129], [9.06, 1.556, 10.068], [2.594, 0.757, 6.49], [7.766, 3.491, 6.486], [3.029, 0.994, 14.145], [0.278, 0.039, 5.61], [2.464, 6.873, 5.876], [4.992, 8.063, 11.875], [0.528, 1.597, 7.799], [1.366, 5.518, 12.959], [1.073, 1.298, 6.269], [4.845, 5.718, 16.955], [2.209, 3.372, 18.341], [1.032, 7.083, 16.065], [2.444, 8.894, 22.3], [0.974, 8.897, 20.906], [8.078, 10.288, 15.875], [8.944, 8.905, 20.699], [2.446, 1.892, 22.299], [6.376, 0.086, 16.73], [9.605, 0.208, 18.958], [7.348, 5.601, 17.063], [1.298, 0.146, 22.72], [5.278, 3.621, 15.647], [2.445, 5.39, 22.297], [10.362, 3.644, 21.184], [7.682, 3.818, 18.844], [7.699, 5.396, 22.284], [3.743, 7.143, 22.669], [5.108, 7.145, 21.194], [0.722, 3.695, 16.98], [3.742, 0.144, 22.674], [4.806, 3.577, 18.889], [9.697, 2.456, 16.807], [4.872, 1.058, 12.335], [8.945, 1.895, 20.702], [7.522, 3.177, 14.277], [0.977, 5.393, 20.901], [5.106, 0.144, 21.196], [6.193, 3.933, 17.447], [7.182, 9.168, 17.937], [2.157, 0.201, 19.032], [5.1, 8.826, 16.596], [3.691, 8.898, 20.714], [8.592, 5.831, 12.817], [2.061, 7.187, 18.169], [3.232, 0.834, 16.746], [5.668, 1.127, 14.893], [6.22, 8.896, 20.9], [5.109, 3.644, 21.193], [9.055, 3.881, 13.36], [10.179, 3.687, 19.008], [6.222, 1.893, 20.907], [2.354, 5.253, 16.33], [10.364, 7.145, 21.182], [6.228, 7.287, 17.655], [8.995, 7.148, 22.652], [6.552, 0.143, 22.718], [7.697, 8.896, 22.285], [8.948, 5.397, 20.699], [9.76, 9.696, 15.042], [1.298, 3.645, 22.72], [8.994, 0.148, 22.662], [3.694, 1.892, 20.713], [1.749, 2.697, 15.627], [9.079, 8.776, 18.58], [10.244, 7.716, 14.474], [7.7, 1.894, 22.289], [10.36, 0.148, 21.186], [3.742, 3.64, 22.669], [3.384, 1.708, 18.631], [8.806, 2.095, 18.503], [6.222, 5.396, 20.899], [6.553, 3.648, 22.715], [1.301, 7.142, 22.715], [2.674, 8.253, 15.917], [8.993, 3.646, 22.655], [8.912, 5.492, 18.543], [3.694, 5.391, 20.713], [4.002, 5.25, 15.036], [0.976, 1.896, 20.904], [6.554, 7.147, 22.713], [4.802, 7.227, 19.043], [4.205, 4.038, 13.352], [5.026, 7.104, 14.464], [4.898, 5.517, 11.389], [3.188, 5.444, 18.487], [4.109, 8.448, 15.402], [10.197, 8.51, 16.871], [6.907, 1.89, 17.457], [9.627, 7.088, 13.1], [10.149, 7.107, 19.152], [10.296, 5.52, 16.922], [7.005, 8.776, 13.197], [6.198, 2.676, 14.792], [5.197, 1.954, 11.206], [3.202, 9.088, 18.273], [7.698, 7.096, 18.987], [8.912, 5.57, 11.315], [10.247, 7.508, 11.001], [0.359, 4.629, 13.886]]}, "structure_after_r2SCAN": {"cell_angstrom": [10.5, 10.5, 28.0], "elements": "O O Si O Si O Si O O O O Si O Si O O Si O O O O O O Si O O O O Si O O O Si Si Si O O Si O O Si O Si O O Si Si O O Si O Si Si O Si Si O O O O O O O O O O O Si O O Si Si O O Hf Hf O O O Hf Hf O O O O Hf Hf O Hf O Hf Hf O O O O O O O Hf Hf O O O O O O O O O Hf Hf O O O Hf Hf O O Hf O Hf O O O O Hf O Hf Hf O Hf Hf O O O O O Hf O Hf O O O O O O Ce Be O O Be O O O Be Be Ce O Be Be O", "tags": "000011001110110101010000001100001000010110110011101011110100011001001010111221221112122122212111212211112111122112121222212221112221122212121221111111111111111111", "positions_angstrom": [[2.664, 7.051, 7.496], [5.564, 3.476, 7.968], [6.219, 0.589, 6.998], [2.446, 10.055, 8.908], [2.279, 1.799, 15.128], [7.635, 10.173, 10.547], [6.163, 3.412, 6.467], [1.375, 8.033, 5.464], [9.181, 10.646, 12.798], [6.594, 6.789, 9.969], [2.718, 6.437, 13.453], [8.824, 4.387, 7.285], [9.227, 8.338, 11.784], [4.527, 0.917, 13.452], [7.292, 1.156, 8.11], [2.281, 4.66, 11.775], [5.41, 6.345, 5.974], [3.944, 7.345, 9.679], [6.736, 7.254, 5.664], [0.977, 8.26, 10.237], [0.376, 8.959, 7.715], [8.032, 5.595, 7.965], [9.531, 3.603, 8.526], [0.558, 3.048, 8.548], [3.46, 4.846, 8.546], [6.916, 9.828, 6.263], [4.996, 1.096, 18.369], [4.333, 3.395, 10.52], [0.179, 8.973, 6.117], [4.008, 6.889, 5.28], [3.392, 2.081, 8.568], [5.607, 4.732, 5.65], [3.874, 4.446, 11.795], [7.649, 8.38, 6.455], [3.836, 6.4, 8.423], [9.908, 4.815, 6.145], [5.872, 1.86, 6.001], [8.277, 9.632, 11.979], [5.21, 6.528, 7.572], [0.388, 6.51, 11.962], [9.934, 2.814, 11.095], [7.77, 8.082, 8.066], [5.19, 7.054, 10.699], [9.195, 6.619, 10.039], [9.162, 8.438, 5.818], [3.307, 0.58, 7.946], [7.926, 6.79, 9.054], [10.138, 2.571, 12.669], [9.092, 4.206, 11.279], [0.934, 4.253, 6.039], [0.864, 1.05, 15.14], [4.21, 3.451, 8.832], [7.656, 1.152, 9.781], [6.55, 2.158, 10.264], [1.323, 8.979, 8.956], [5.618, 8.566, 13.164], [0.987, 2.714, 5.418], [4.6, 9.761, 13.72], [1.383, 4.032, 7.569], [1.86, 5.415, 5.406], [4.829, 0.07, 7.694], [0.82, 2.954, 10.133], [9.13, 1.686, 10.21], [2.594, 0.757, 6.49], [7.766, 3.491, 6.486], [3.022, 1.33, 13.778], [0.278, 0.039, 5.61], [2.464, 6.873, 5.876], [5.167, 8.315, 11.647], [0.528, 1.597, 7.799], [1.467, 5.649, 12.831], [1.073, 1.298, 6.269], [4.923, 6.358, 16.62], [2.313, 4.163, 17.757], [1.009, 7.914, 15.879], [2.565, 9.728, 21.847], [1.094, 9.731, 20.453], [8.174, 11.148, 15.398], [9.065, 9.739, 20.246], [2.567, 2.726, 21.846], [6.451, 0.876, 16.322], [9.677, 1.051, 18.446], [7.444, 6.323, 16.631], [1.419, 0.979, 22.267], [5.182, 4.082, 15.497], [2.566, 6.224, 21.844], [10.482, 4.477, 20.731], [7.812, 4.574, 18.465], [7.819, 6.23, 21.831], [3.864, 7.977, 22.217], [5.229, 7.978, 20.741], [0.87, 4.53, 16.26], [3.863, 0.977, 22.222], [4.896, 4.359, 18.529], [9.63, 3.512, 16.028], [4.882, 1.144, 11.953], [9.066, 2.728, 20.249], [7.302, 3.601, 13.972], [1.098, 6.227, 20.448], [5.227, 0.978, 20.744], [6.319, 4.654, 17.105], [7.255, 9.896, 17.403], [2.288, 1.048, 18.715], [5.12, 9.552, 16.221], [3.811, 9.732, 20.261], [8.724, 6.034, 12.967], [2.148, 8.007, 17.844], [3.28, 1.448, 16.392], [5.557, 1.599, 14.507], [6.341, 9.729, 20.448], [5.23, 4.477, 20.74], [9.078, 4.08, 13.617], [10.318, 4.446, 18.455], [6.343, 2.726, 20.454], [2.416, 6.089, 15.944], [10.484, 7.978, 20.73], [6.288, 8.017, 17.196], [9.116, 7.982, 22.199], [6.673, 0.976, 22.266], [7.818, 9.73, 21.832], [9.069, 6.23, 20.246], [9.837, 10.432, 14.68], [1.419, 4.478, 22.268], [9.114, 0.981, 22.209], [3.815, 2.725, 20.26], [2.11, 3.379, 15.169], [9.093, 9.586, 18.181], [10.332, 8.298, 14.218], [7.821, 2.727, 21.837], [10.481, 0.981, 20.734], [3.863, 4.474, 22.216], [3.479, 2.532, 18.184], [8.981, 2.937, 17.965], [6.343, 6.23, 20.446], [6.674, 4.482, 22.262], [1.421, 7.976, 22.262], [2.635, 9.045, 15.524], [9.114, 4.48, 22.202], [8.998, 6.277, 18.108], [3.815, 6.224, 20.26], [4.1, 5.732, 14.77], [1.097, 2.729, 20.452], [6.675, 7.98, 22.26], [4.881, 8.026, 18.6], [4.44, 4.003, 13.215], [5.272, 7.38, 14.2], [4.798, 5.702, 11.417], [3.246, 6.202, 18.107], [4.053, 9.247, 15.143], [10.222, 9.381, 16.501], [7.073, 2.635, 17.08], [9.661, 7.366, 13.087], [10.209, 7.937, 18.694], [10.381, 6.325, 16.547], [7.112, 9.139, 13.062], [5.817, 3.288, 14.275], [5.349, 2.182, 11.052], [3.288, 9.904, 17.917], [7.748, 7.875, 18.544], [9.14, 5.712, 11.465], [10.266, 7.55, 10.893], [0.54, 5.025, 14.014]]}, "run_times": ["melt and quench of 2 cells with the learned potential PET-MAD, 64 runs (162 atoms): 1,854 to 4,591 s each on 4 vCPUs (AMD EPYC, Intel Xeon).", "r²SCAN relaxation, 128 runs (162 atoms): 320 to 6,192 s each on 16 vCPUs (AMD EPYC, Intel Xeon).", "HSE06 single point, 4 runs (162 atoms): 455 to 1,738 s each on 16 vCPUs (AMD EPYC, Intel Xeon)."]}